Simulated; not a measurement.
{"formula": "Sc3Se4", "space_group": "C2/m", "property": "relaxed structure and formation energy", "method": {"name": "r²SCAN", "program": "dft", "known_error": "On compounds other than oxides and halides in our tests, it missed measured formation enthalpies by 0.06 eV per atom and volumes by 1.6% on average. Its competing phases and elements may have used any of our builds. Put on one zero, their energies agreed within 0.13 meV per atom in nine of ten, but about one magnetic run in fifty ended in another state."}, "notes": ["A learned potential took the relaxation's first steps, and DFT finished it. No distortion of lower symmetry was looked for, except any that an order of spins or orbitals brings, so the crystal may be unstable against one.", "The hull is built from a list of measured and predicted phases of these elements, in the same method. Most of those were relaxed by a learned potential and then loosely by DFT, which in a few left the potential's cell as it was.", "In our tests the cohesive energies of 22 transition metals missed by 0.4 eV per atom on average, and a compound carries its elements' errors in proportion.", "The states at the Fermi level are averaged over about 0.1 eV.", "A label such as Sc1 counts that element's sites, in the structure's order.", "The formation energy is relative to hcp Sc (ferromagnetic in r²SCAN, unlike the real metal; the moments lower that metal by about 40 meV per Sc atom) and trigonal Se."], "caution": "Some of these results are doubtful; see the notes after them.", "structure": {"cell": {"a": 12.784, "b": 3.842, "c": 6.662, "beta": 101.11}, "sites": [["Sc", "2a", 0, 0, 0], ["Sc", "4i", 0.2483, 0, 0.7438], ["Se", "4i", 0.1271, 0, 0.3695], ["Se", "4i", 0.3759, 0, 0.1259]], "relaxed_in": "r²SCAN", "before_relaxation": {"source": "a guess, made by putting other elements into another crystal's structure, and relaxing or resizing it with learned potentials", "space_group": "C2/m", "cell": {"a": 12.802, "b": 3.857, "c": 6.649, "beta": 100.91}, "sites": [["Sc", "2a", 0, 0, 0], ["Sc", "4i", 0.2504, 0, 0.7462], ["Se", "4i", 0.127, 0, 0.3705], ["Se", "4i", 0.3769, 0, 0.128]]}}, "values": {"formation_energy_eV_per_atom": -1.966, "energy_above_hull_meV_per_atom": 0, "cohesive_energy_eV_per_atom": 5.14, "band_gap_eV": 0.0, "states_at_fermi_level_per_eV_per_atom": 0.34, "unenhanced_sommerfeld_coefficient_mJ_per_K2_per_mol_of_atoms": 0.8, "density_g_per_cm3": 4.66, "volume_Å3_per_atom": 22.93, "magnetic_order": "none", "dimensions_of_bonding": 3, "is_polar": false, "nearest_neighbours_Å": {"Sc–Se": 2.67}, "neighbours": {"Sc1": "6 Se (2 at 2.68 and 4 at 2.72 Å) [ScSe₆ octahedron]", "Sc2": "6 Se at 2.67 to 2.75 Å [ScSe₆ octahedron]", "Se1": "4 Sc (1 at 2.67, 1 at 2.68 and 2 at 2.69 Å)", "Se2": "5 Sc (2 at 2.72, 2 at 2.74 and 1 at 2.75 Å)"}, "shortest_distances_of_other_pairs_Å": {"Sc–Sc": 3.78}, "lowest_mixture_of_other_formulas": [{"formula": "Sc5Se6", "space_group": "C2/m", "share_of_atoms": 0.524, "formation_energy_eV_per_atom": -1.941, "structure_is_from": "Alexandria"}, {"formula": "Sc2Se3", "space_group": "Fddd", "share_of_atoms": 0.476, "formation_energy_eV_per_atom": -1.97, "structure_is_from": "the Materials Project"}], "energy_above_that_mixture_meV_per_atom": -11}, "notes_on_the_results": {"notes": ["Through its 6 Se, Sc1 shares edges with 8 Sc, and corners with 6 Sc (Sc–Se–Sc 178 to 179°). Through its 6 Se, Sc2 shares edges with 9 Sc, and corners with 3 Sc (Sc–Se–Sc 178 to 179°).", "Another structure of this formula, one from Alexandria in space group Cmmm, lies 2 meV per atom above the crystal, which counts as a tie, and has nearly the same volume.", "The relaxed crystal is itself among the listed phases, one built by analogy with a form of Sc₃Se₂S₂.", "No lower state came from starting with parallel spins."]}, "run_times": {"relaxation_and_ground_state": ["The learned potential PET-MAD, first guess at the structure, which DFT may not use (7 atoms): 15 s on 4 vCPUs (Intel Xeon).", "r²SCAN single point, 4 runs (7 atoms): from 8 s (216 k-points, light settings) to 16 s (216 k-points, spin-polarised, light settings) on 4 vCPUs (AMD EPYC), summing to 52 s.", "r²SCAN single point (7 atoms, 640 k-points): 8 s on 16 vCPUs (AMD EPYC).", "r²SCAN relaxation (7 atoms, 240 k-points, 5 steps): 10 s on 16 vCPUs (AMD EPYC).", "r²SCAN single point with band energies (7 atoms, 270 k-points, bands at 424 k-points): 10 s on 16 vCPUs (AMD EPYC).", "Together these used 12 vCPU-minutes."]}}